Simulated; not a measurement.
{"formula": "BiFeSbO6", "space_group": "P-3", "property": "orbital make-up of the electronic states", "method": {"name": "r²SCAN+U (U = 2.5 eV on Fe), with Löwdin's projections of the states", "program": "our DFT code", "known_error": "In our tests on eleven compounds of Cr to Ni, VASP's U, which acts on other orbitals than our DFT code's, gave the d states 1 to 9 points more of the valence edge, in one made the lowest empty state another band's, and moved the d states' centre up by up to 0.4 eV and the anion's p down by up to 0.6 in the five where those were compared, while another choice of orbitals often changes a share by 10 to 60% of itself."}, "notes": ["Our DFT code projects the states on free atoms' orbitals, made orthogonal by Löwdin's method, and our own script averages over energy, so counts and shares are approximate.", "A shell's centre is the mean energy of the middle 80% of its filled states, over all its element's atoms, and its marks are the means around their 10% and 90% points. Its count includes its share of the bonds, so a formally empty shell has one too.", "What a shell has below the lowest energy that is counted, as in the 2s bands of N, O and F, is left out, so its count can be short.", "Energies are from the valence-band top, and states are counted down to −12 eV, or −17 for Bi 6s and Sb 5s. A shell may have gaps between its marks, so its centre is a mean and needn't be a level. Weight in a distant band can pull a mark far out, and the centre too.", "The U lowers the filled states of the shell that it acts on and raises the empty ones, so these figures depend on its size.", "The shares of the highest filled and the lowest empty state are means over any states that are degenerate with them. Those within 0.3 eV can differ, since a flatter band nearby can outweigh that state.", "The rest of the states lies in shells that aren't named, such as most elements' outer s, or in no orbital, as between the atoms. Most metals' empty p shells aren't projected on, so their neighbours' counts and shares take in part of that weight.", "These states are calculated without spin–orbit coupling, which would split Bi 6p and Sb 5p.", "The remaining notes are on the crystal's structure and ground state.", "In our tests on oxides, the gap in r²SCAN with a U missed measured ones by 0.5 eV on average, and was about as often too wide as too narrow.", "r²SCAN+U can choose the wrong magnetic order, or give one to a crystal that really has none."], "values": {"filled_shells": {"Bi 6s": {"electrons_per_atom": 1.5, "centre_eV": -8.73, "lower_mark_eV": -10.4, "upper_mark_eV": -1.4}, "Bi 6p": {"electrons_per_atom": 1.1, "centre_eV": -4.45, "lower_mark_eV": -6.9, "upper_mark_eV": -2.4}, "Fe 3d": {"electrons_per_atom": 5.6, "centre_eV": -5.74, "lower_mark_eV": -6.9, "upper_mark_eV": -1.8}, "Sb 5s": {"electrons_per_atom": 0.7, "centre_eV": -8.12, "lower_mark_eV": -9.7, "upper_mark_eV": -6.0}, "Sb 5p": {"electrons_per_atom": 1.0, "centre_eV": -4.9, "lower_mark_eV": -6.8, "upper_mark_eV": -2.9}, "O 2p": {"electrons_per_atom": 5.0, "centre_eV": -2.88, "lower_mark_eV": -6.2, "upper_mark_eV": -0.9}}, "shares_within_0.3_eV_of_the_valence_band_top_percent": {"O 2p": 72, "Bi 6s": 11, "Fe 3d": 10, "Sb 5p": 1, "Bi 6p": 1, "the rest": 4}, "shares_within_0.3_eV_of_the_conduction_band_bottom_percent": {"O 2p": 59, "Bi 6s": 23, "Sb 5s": 3, "Fe 3d": 3, "Sb 5p": 1, "Bi 6p": 1, "the rest": 10}, "shares_of_the_highest_filled_state_percent": {"O 2p": 73, "Bi 6s": 12, "Fe 3d": 11, "Sb 5p": 1, "the rest": 3}, "shares_of_the_lowest_empty_state_percent": {"O 2p": 57, "Bi 6s": 22, "Sb 5s": 4, "Bi 6p": 2, "Fe 3d": 2, "Sb 5p": 1, "the rest": 12}}, "structure": {"cell": {"a": 5.235, "c": 9.468}, "sites": [["Bi", "1a", 0, 0, 0], ["Bi", "1b", 0, 0, 0.5], ["Fe", "2d", "1/3", "2/3", 0.2473], ["Sb", "2d", "1/3", "2/3", 0.7577], ["O", "6g", 0.0029, 0.3696, 0.6465], ["O", "6g", 0.0058, 0.6591, 0.8735]], "relaxed_in": "r²SCAN+U (U = 2.5 eV on Fe)", "starting_structure": "a calculated one from the Alexandria database"}, "ground_state": {"method": "r²SCAN+U", "program": "our DFT code", "energy_above_hull_meV_per_atom": 55, "magnetic_order": "antiferromagnetic"}, "notes_on_the_results": {"notes": ["The remaining notes are on the crystal's structure and ground state.", "The crystal's relaxation began in space group P-31c with 18 atoms in the primitive cell, and didn't keep that symmetry.", "Against the structure on which the magnetic orders were first compared, the lowest one's relaxation shifts atoms by up to 0.13 Å."]}, "run_times": {"this_property": ["Our DFT code, r²SCAN+U single point with density of states (36 atoms, 147 k-points, 432-point k-mesh for the density of states, spin-polarised): 4.5 min on 16 vCPUs (AMD EPYC)."]}}